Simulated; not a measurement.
{"defect": "a vacancy of O", "place": "4.4 Å from the electrode's outer plane at interface 1, in the amorphous Ta₂O₅", "stack": "amorphous Ta₂O₅ between TiN(001) electrodes with 5.2 more O per nm²", "series": ["A vacancy of O, in a stack of amorphous Ta₂O₅ between TiN(001) electrodes with 5.2 more O per nm², by its depth"], "model": "The clean cell has 282 atoms and an area of 116 Å², with sides of 10.8 and 10.8 Å. It repeats the electrode and the oxide with no vacuum, so it's a shorted capacitor with two interfaces, whose outer planes of metal are 21.3 Å apart. The electrode is 5 atomic planes of rock-salt TiN(001). It has r²SCAN's lattice. The oxide has 6 O atoms beyond its formula for each interface. So thin a glass lies partly in layers along the electrodes. The learned potential PET-MAD melted the oxide and cooled it over 19 ps to its bulk's density, with springs that kept the electrode whole and the layers from mixing. r²SCAN took the lowest of 3 such stacks, tried 28 local disturbances on it (none of the last round lowered it by over 0.06 eV), and relaxed its atoms and period. It is one model, and a real interface has many structures. A barrier comes from a straight line through the oxide's inner potentials, extended towards the metal, though in a glass they can bend. ", "method": "Plane-wave PAW DFT, with waves that fade out about a cutoff of 510 eV and end at 561, a shifted 2×2×1 k-mesh and 0.2 eV of Gaussian smearing, extrapolated to none. The meta-GGA r²SCAN and the screened hybrid HSE06 each relaxed all the atoms, and the meta-GGA LAK is a single point on r²SCAN's structures. Each functional's last run had a search for lower electronic states, and a free spin unless a note says otherwise. A hybrid gives the oxide the widest gap of these, and is the least suited to the metal. The learned potential PET-MAD relaxed 11 starts at this site. r²SCAN relaxed 3 of the resulting forms and the unrelaxed site, and then the lowest with its ions moved as for a higher and a lower charge. HSE06 began from r²SCAN's lowest, from any near rival of another charge, from the unrelaxed site, and with those moves if a level lay near the Fermi level. Before r²SCAN's lowest form was chosen, another learned potential relaxed 64 distortions of the best so far, and r²SCAN relaxed 1 of the new forms that it gave. The lattice is the clean stack's. Every formation energy includes r²SCAN's step to a 4×4×1 mesh, which is +0.12 eV. The oxide's band edges are its bulk's in the same functional, lined up by the potential at its inner atoms. A glass's lie in the tails of its bands. The cell is neutral, so any charge on the defect comes from the electrodes, whose Fermi level sets it. Every value is for this cell's 8.6 × 10¹³ defects per cm², with no correction to a lone defect. Inside the oxide that density favours smaller charges, lowers a positive defect's levels and raises a negative one's. No value has vibrations or temperature.", "known_errors": "Against 10 measured barriers for electrons, in stacks with stoichiometric interfaces, HSE06 was 1.34 eV off on average (42% of their size), mostly too low. That failed our check, as it did no better between like cases than predicting no change. Against 8 measured barriers for electrons, in stacks with oxidised interfaces, HSE06 was 0.80 eV off on average (25% of their size), mostly too low. That failed our check, as it did no better between like cases than predicting no change. A defect's shift of the barrier had the measured sign in 9 of 9 cases in HSE06, as a median over sites, though 7 of those medians were under 0.1 eV. No formation energy or size of a shift was checked. Where this model's barriers differ from a real gate's, a defect inside the oxide can take another charge there, and its energy differs by about its charge times that. In r²SCAN, doubling the cell's area (at one k-point) lowered the formation energies of charged defects inside the oxide by 0.07 to 0.21 eV in HfO₂ (four cases, averaging 3.5% of their mean size) and by 0.4 to 0.5 eV in SiO₂ (three, 23%). It moved two in amorphous Al₂O₃ by −0.1 and +0.7 eV, the second of which had rebuilt the small cell's glass, and two at an interface by up to 0.06 eV. A harder search, from other random starts, agreed within 0.02 eV in 22 of 23 sampled cases, and lowered one O vacancy in a glass by 1.4 eV (23%). Both used only PET-MAD. Further starts from another learned potential lowered 5 of 50 cases by over 0.1 eV, by a median of 0.4 eV (19%) and up to 4.8, and the method says whether this case had those. No search annealed, so a lower form can still be missed, above all in a glass.", "notes": ["In r²SCAN Ta224 has left its site, 3.3 Å from the electrode's outer plane at interface 1, in the amorphous Ta₂O₅, for a place 2.0 Å away and 2.2 Å from the electrode's outer plane at interface 1. So the values are of the defect together with that rearrangement.", "In HSE06 and r²SCAN the bonding also changed over 5 Å from the defect (O197–Ta231, Ta202–O239 and O201–Ta225), which is particular to this model, and the bands' shifts include that dipole.", "The barrier's shift is this form's, and not the defect's in general. In r²SCAN another form, in which no atom has left its site, is 0.96 eV higher, and at this cell's density shifts it by −0.58 eV instead of −0.33."], "conventions": "A formation energy exchanges atoms with O₂ molecules. Edges and peaks count from the Fermi level, and the near atoms' places from the defect, with z rising through the oxide from interface 1 to 2. The barrier runs from the Fermi level to the oxide's conduction edge, and HSE06's is for its own relaxed stack. The bands' shift fades towards a far electrode because the two are shorted. The barrier's shift follows that of the bands back to the nearer interface, and a positive one raises the electrode's effective work function. A peak is one in the density of Kohn–Sham states on the oxide's atoms near the defect, between −5 and +2.8 eV, and isn't a charge transition level. An orbital of both spins that lay wholly on those atoms would count as two states. The energy of moving this site's O atom elsewhere is the vacancy's formation energy plus that of the O in its new place, in a separate cell with r²SCAN's structure, so the two don't interact. A negative scavenging energy means that the electrode's interior would take it. An O that is added at the interface often takes another's site and pushes that one along it or into the oxide, so its energy depends on this model's structure.", "the_site_in_the_clean_stack_in_r²SCAN": [{"atom": "O169", "bonds_angstrom": ["Ta 1.92", "Ta 1.95"], "bader_charge": -1.21}], "formation_energy_eV": {"HSE06": 3.93, "LAK": 4.9, "r²SCAN": 4.16}, "scavenging_energies_eV": {"on an inner site of the electrode's N, which is pushed towards the interface or into it": {"HSE06": 4.16, "LAK": 5.25, "r²SCAN": 4.32}, "in a vacancy of N that the electrode already has": {"HSE06": -0.34, "LAK": 0.3, "r²SCAN": -0.56}}, "moving_its_O_to_the_nearer_interface_eV": {"HSE06": 2.84, "LAK": 3.32, "r²SCAN": 2.66}, "electron_barrier_of_the_clean_interface_eV": {"HSE06": 1.32, "LAK": 1.17, "r²SCAN": 1.09}, "shift_of_that_barrier_eV": {"HSE06": -0.18, "LAK": -0.34, "r²SCAN": -0.33}, "agreement_of_the_functionals": {"formation_energy": "the same sign in all, with a spread of 0.97 eV, or 22% of its mean size", "shift_of_the_barrier": "the same sign in all, with a spread of 0.16 eV, or 56% of its mean size"}, "relaxed_structure": {"HSE06": {"bonds_angstrom": {"Ta224": {"O181": 1.85, "O252": 1.86, "O212": 1.89, "O234": 2.06, "O275": 2.19, "N114": 2.21}, "Ta167": {"O272": 1.79, "O257": 1.92, "O200": 1.96, "O211": 1.98, "O166": 2.01}}, "distances_across_the_vacancy_angstrom": {"Ta224–Ta167": {"now": 5.82, "clean": 3.79}}, "new_bonds_between_host_atoms_angstrom": {"N114–Ta224": 2.21, "Ta157–O163": 2.78, "O197–Ta231": 2.13, "Ta202–O239": 2.27, "Ta224–O234": 2.06, "Ta224–O275": 2.19}, "broken_bonds_angstrom": {"Ta141–O142": 2.81, "Ta153–O171": 3.4, "O194–Ta224": 3.84, "O201–Ta225": 3.04}, "largest_move_of_a_host_atom_angstrom": {"within 5 Å": 1.96, "beyond": 0.65}, "near_atoms_angstrom": {"O166": [-1.47, -0.79, 0.64], "Ta167": [-0.03, -2.17, 0.89], "O257": [1.66, -1.77, 0.08], "O273": [0.83, -1.46, -2.44], "O205": [2.91, 0.91, 0.83], "O194": [1.38, 2.81, -0.48], "O212": [-1.88, 0.46, -2.5], "O250": [2.39, 0.58, -2.07], "O211": [-0.38, -1.63, 2.76], "O272": [-0.97, -3.36, -0.06], "Ta141": [-3.19, -0.68, 1.32], "O181": [-2.36, 2.6, -0.43], "Ta168": [2.69, -1.47, -1.76], "Ta149": [2.98, 1.94, -0.96], "O267": [-0.05, 1.42, 3.42], "Ta224": [-2.01, 2.32, -2.23], "O252": [-0.24, 2.74, -2.62], "O200": [0.91, -3.56, 1.9], "O234": [-4.07, 2.19, -2.3], "N114": [-2.31, 2.36, -4.41], "O275": [-2.41, 4.47, -2.41]}}, "r²SCAN": {"bonds_angstrom": {"Ta224": {"O181": 1.85, "O252": 1.87, "O212": 1.89, "O234": 2.06, "O275": 2.2, "N114": 2.23}, "Ta167": {"O272": 1.79, "O257": 1.93, "O211": 1.99, "O166": 1.99, "O200": 2.0}}, "distances_across_the_vacancy_angstrom": {"Ta224–Ta167": {"now": 5.78, "clean": 3.77}}, "new_bonds_between_host_atoms_angstrom": {"N114–Ta224": 2.23, "Ta157–O163": 2.61, "Ta202–O239": 2.25, "Ta224–O234": 2.06, "Ta224–O275": 2.2}, "broken_bonds_angstrom": {"Ta153–O171": 3.39, "O194–Ta224": 3.83, "O201–Ta225": 3.05}, "largest_move_of_a_host_atom_angstrom": {"within 5 Å": 1.98, "beyond": 0.65}}}, "other_minima_without_the_electronic_search": {"HSE06": [{"eV_higher": 0.89}], "r²SCAN": [{"eV_higher": 0.78}, {"eV_higher": 0.96}]}, "electrons": {"HSE06": {"oxide_edges_nearest_the_defect_in_the_clean_stack_eV": {"valence": -3.39, "conduction": 1.39}, "those_edges_as_the_layer_of_defects_shifts_them_eV": {"valence": -3.41, "conduction": 1.37}, "peaks_that_it_adds_in_that_gap": "none found", "bader_electrons_gained_by_the_electrode": 0.83, "bader_charges": {"Ta224": 2.95, "Ta167": 3.05}, "their_changes_from_the_clean_stack": {"Ta224": -0.1, "Ta167": -0.09}, "spin_on_the_near_atoms_muB": 0.0, "shift_of_the_oxide's_bands_eV_by_distance_from_that_interface": {"5 Å": -0.02, "8 Å": -0.12, "11 Å": -0.06, "14 Å": -0.07, "17 Å": -0.06}}, "LAK": {"oxide_edges_nearest_the_defect_in_the_clean_stack_eV": {"valence": -2.66, "conduction": 1.25}, "those_edges_as_the_layer_of_defects_shifts_them_eV": {"valence": -2.7, "conduction": 1.22}, "peaks_that_it_adds_in_that_gap": "none found", "bader_electrons_gained_by_the_electrode": 0.84, "bader_charges": {"Ta224": 2.98, "Ta167": 3.05}, "their_changes_from_the_clean_stack": {"Ta224": -0.08, "Ta167": -0.08}, "spin_on_the_near_atoms_muB": 0.0, "shift_of_the_oxide's_bands_eV_by_distance_from_that_interface": {"5 Å": -0.03, "8 Å": -0.21, "11 Å": -0.19, "14 Å": -0.15, "17 Å": -0.09}}, "r²SCAN": {"oxide_edges_nearest_the_defect_in_the_clean_stack_eV": {"valence": -2.55, "conduction": 1.17}, "those_edges_as_the_layer_of_defects_shifts_them_eV": {"valence": -2.59, "conduction": 1.14}, "peaks_that_it_adds_in_that_gap": "none found", "bader_electrons_gained_by_the_electrode": 0.81, "bader_charges": {"Ta224": 2.89, "Ta167": 2.98}, "their_changes_from_the_clean_stack": {"Ta224": -0.09, "Ta167": -0.08}, "spin_on_the_near_atoms_muB": 0.0, "shift_of_the_oxide's_bands_eV_by_distance_from_that_interface": {"5 Å": -0.03, "8 Å": -0.2, "11 Å": -0.18, "14 Å": -0.14, "17 Å": -0.08}}}, "run_times": ["search of the defect's forms with the learned potential PET-MAD, 5 runs (281 to 283 atoms): 94 to 570 s each on 16 vCPUs (AMD EPYC, Intel Xeon).", "relaxation with r²SCAN, 20 runs (281 to 283 atoms): 140 to 1,892 s each on 16 vCPUs (AMD EPYC, Intel Xeon).", "single point with r²SCAN, 12 runs (281 to 283 atoms): 278 to 1,446 s each on 32 vCPUs (AMD EPYC, Intel Xeon).", "relaxation with r²SCAN, 7 runs (281 atoms): 577 to 2,687 s each on 32 vCPUs (AMD EPYC, Intel Xeon).", "relaxations with a learned potential, and not DFT, 5 runs (281 to 283 atoms): 8 to 17 s each on one shared H100.", "single point with HSE06, 6 runs (281 to 283 atoms): 200 to 272 s each on one H200.", "relaxation with HSE06, 4 runs (281 to 282 atoms): 49 to 249 s each on one H200.", "single point with LAK, 6 runs (281 to 283 atoms): 669 to 1,601 s each on 32 vCPUs (AMD EPYC, Intel Xeon).", "survey of an interstitial's places with the learned potential PET-MAD, 2 runs (283 atoms): 75 to 298 s each on 16 vCPUs (AMD EPYC, Intel Xeon).", "single point with HSE06 (283 atoms): 294 s on one H100.", "single point with PBEsol, 5 runs (281 to 283 atoms): 450 to 1,125 s each on 32 vCPUs (AMD EPYC, Intel Xeon)."]}